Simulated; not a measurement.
{"formula": "C8H4Cu3IN8", "space_group": "C2/m", "property": "electric field gradients and quadrupole couplings", "method": {"name": "r²SCAN+rVV10", "program": "dft", "known_error": "In our tests on 74 crystals, 83 quadrupole couplings of various elements lay typically 10% from the measured ones, and within 25% four times in five, though small ones can be far off."}, "notes": ["The gradients are for atoms at rest. Vzz is the tensor's principal value of largest size. A coupling is the size of eQVzz/h, for the isotope's tabulated quadrupole moment Q (Stone, IAEA, INDC(NDS)-0833, 2021). A site's number counts its element's sites in the structure's order.", "Spin–orbit coupling is left out, which can move the gradients at and beside I. In our tests it moved some heavy elements' by next to nothing, and Bi's in Bi₂Se₃ by over half.", "Our tests had no ²H, and no ¹⁴N in a molecule. Where water or a CH₃, NH₃ or NH₄ group turns, a measured coupling is an average, and can be far smaller.", "The remaining notes are on the crystal's structure and ground state.", "r²SCAN binds monovalent Cu in halides too weakly against divalent Cu and the metal, by 0.3 to 0.5 eV for each Cu atom in our tests against measurement. So it makes the real CuCl, CuBr and CuI unstable, and halides with less Cu too stable.", "r²SCAN+rVV10 puts Cu's and Ag's filled d levels too high, so such a compound's gap is typically 0.6 to 1.1 eV too narrow, and can close."], "caution": "Some of these results are doubtful; see the notes after them.", "values": {"sites": {"Cu1": {"Vzz_1e21_V_per_m2": -7.95, "asymmetry": 0.69, "Vzz_axis": "at 30° to its shortest bond (to N)", "isotope": "63Cu", "quadrupole_coupling_size_MHz": 42.3, "highest_NQR_line_MHz": 22.7}, "Cu2": {"Vzz_1e21_V_per_m2": -12.2, "asymmetry": 0.26, "Vzz_axis": "towards a neighbouring N", "isotope": "63Cu", "quadrupole_coupling_size_MHz": 64.9, "highest_NQR_line_MHz": 32.8}, "Cu3": {"Vzz_1e21_V_per_m2": 11.3, "asymmetry": 0.94, "Vzz_axis": "at 88° to its shortest bond (to N)", "isotope": "63Cu", "quadrupole_coupling_size_MHz": 60.2, "highest_NQR_line_MHz": 34.2}, "C1": {"Vzz_1e21_V_per_m2": 2.91, "asymmetry": 0.06}, "C2": {"Vzz_1e21_V_per_m2": 3.24, "asymmetry": 0.04}, "C3": {"Vzz_1e21_V_per_m2": 3.24, "asymmetry": 0.17}, "C4": {"Vzz_1e21_V_per_m2": -1.87, "asymmetry": 0.97}, "C5": {"Vzz_1e21_V_per_m2": -1.82, "asymmetry": 0.54}, "N1": {"Vzz_1e21_V_per_m2": -8.87, "asymmetry": 0.56, "isotope": "14N", "quadrupole_coupling_size_MHz": 4.38, "highest_NQR_line_MHz": 3.9}, "N2": {"Vzz_1e21_V_per_m2": -5.82, "asymmetry": 0.93, "isotope": "14N", "quadrupole_coupling_size_MHz": 2.87, "highest_NQR_line_MHz": 2.82}, "N3": {"Vzz_1e21_V_per_m2": 5.95, "asymmetry": 0.66, "isotope": "14N", "quadrupole_coupling_size_MHz": 2.94, "highest_NQR_line_MHz": 2.69}, "N4": {"Vzz_1e21_V_per_m2": 6.49, "asymmetry": 0.71, "isotope": "14N", "quadrupole_coupling_size_MHz": 3.21, "highest_NQR_line_MHz": 2.98}, "H1": {"Vzz_1e21_V_per_m2": 2.8, "asymmetry": 0.07, "isotope": "2H", "quadrupole_coupling_size_MHz": 0.193, "highest_NQR_line_MHz": 0.148}, "H2": {"Vzz_1e21_V_per_m2": 2.86, "asymmetry": 0.03, "isotope": "2H", "quadrupole_coupling_size_MHz": 0.198, "highest_NQR_line_MHz": 0.15}, "H3": {"Vzz_1e21_V_per_m2": 2.81, "asymmetry": 0.05, "isotope": "2H", "quadrupole_coupling_size_MHz": 0.195, "highest_NQR_line_MHz": 0.148}, "I": {"Vzz_1e21_V_per_m2": -11.6, "asymmetry": 0.35, "isotope": "127I", "quadrupole_coupling_size_MHz": 194, "highest_NQR_line_MHz": 56.8}}}, "structure": {"cell": {"a": 13.425, "b": 12.619, "c": 7.845, "beta": 124.62}, "sites": [["Cu", "4g", 0, 0.1355, 0], ["Cu", "4h", 0, 0.1899, 0.5], ["Cu", "4i", 0.206, 0, 0.8038], ["C", "4i", 0.2736, 0, 0.2866], ["C", "4i", 0.4579, 0, 0.7073], ["C", "8j", 0.088, 0.4046, 0.397], ["C", "8j", 0.1808, 0.4043, 0.6084], ["C", "8j", 0.2306, 0.3051, 0.7196], ["N", "8j", 0.1467, 0.3137, 0.0657], ["N", "8j", 0.1535, 0.2126, 0.1229], ["N", "8j", 0.1665, 0.2163, 0.6802], ["N", "8j", 0.2461, 0.144, 0.8162], ["H", "4i", 0.2029, 0, 0.1221], ["H", "4i", 0.4713, 0, 0.1283], ["H", "8j", 0.0529, 0.3307, 0.3121], ["I", "4i", 0.0222, 0, 0.2843]], "relaxed_in": "r²SCAN+rVV10", "starting_structure": "a measured one from the Crystallography Open Database"}, "ground_state": {"method": "r²SCAN+rVV10", "program": "dft", "energy_above_hull_meV_per_atom": 272, "magnetic_order": "none"}, "notes_on_the_results": {"notes": ["By Löwdin's projections, Cu1's d orbitals hold 9.80 electrons, and dxy + dx²−y² − (dxz + dyz)/2 − dz² is +0.05, with z along the axis of Vzz; Cu2's d orbitals hold 9.73 electrons, and dxy + dx²−y² − (dxz + dyz)/2 − dz² is +0.19, with z along the axis of Vzz; Cu3's d orbitals hold 9.74 electrons, and dxy + dx²−y² − (dxz + dyz)/2 − dz² is −0.06, with z along the axis of Vzz. These counts move charge from anions to cations, so they compare only between sites with like neighbours, and to about 0.03 electron. A positive imbalance makes Vzz more positive, but uneven p orbitals, which aren't counted, often outweigh it.", "Where the asymmetry is near 1, Vzz's sign and axis say little."]}, "run_times": {"this_property": ["r²SCAN+rVV10 single point with electric field gradients (48 atoms, 75 k-points): 27 s on 16 vCPUs (AMD EPYC).", "r²SCAN+rVV10 single point (48 atoms, 75 k-points): 47 s on 16 vCPUs (AMD EPYC).", "Together these used 20 vCPU-minutes."]}}